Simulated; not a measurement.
{"formula": "K3Tl3HgBr8", "space_group": "R-3m", "property": "band gap", "method": {"name": "HSE06, without phonons or spin–orbit coupling, but for the values that name the coupling", "program": "dft", "known_error": "In our tests on 150 semiconductors to which it gave 1 to 4 eV, HSE06 missed the measured gap by 0.3 eV on average, and was up to about 1 eV too narrow in ionic ones."}, "notes": ["The change that spin–orbit coupling makes to the gap is from HSE06 made self-consistent with it.", "In our tests on five halides of Tl or Pb, HSE06's gap with the coupling was 0.4 to 1.0 eV narrower than the measured one.", "Coordinates of k are in the reciprocal axes of the conventional cell."], "structure": {"cell": {"a": 9.161, "c": 22.914}, "sites": [["K", "9d", 0.5, 0, 0.5], ["Tl", "9e", 0.5, 0, 0], ["Hg", "3b", 0, 0, 0.5], ["Br", "6c", 0, 0, 0.2474], ["Br", "18h", 0.1469, 0.8531, 0.5719]], "relaxed_in": "r²SCAN+rVV10", "starting_structure": "a calculated one from the Alexandria database"}, "values": {"band_gap_eV": 3.0, "gap_type": "indirect", "valence_top_at": "zone-boundary point k = (0, 0, 1.5)", "conduction_bottom_at": "Γ", "least_direct_gap_eV": 3.25, "least_direct_gap_at": "zone-boundary point k = (0, 0, 1.5)", "band_gap_with_spin_orbit_eV": 2.96, "least_direct_gap_with_spin_orbit_eV": 3.22}, "ground_state": {"method": "r²SCAN+rVV10", "program": "dft", "energy_above_hull_meV_per_atom": 49, "band_gap_eV": 2.36, "band_gap_with_spin_orbit_eV": 2.33, "magnetic_order": "none"}, "run_times": {"this_property": ["HSE06 single point with band energies (15 atoms, 16 k-points, bands at 2 k-points): 31 s on 16 vCPUs (Intel Xeon).", "HSE06 single point (15 atoms, 2×2×2 k-mesh): 10 s on 16 vCPUs (Intel Xeon).", "HSE06+SOC single point (15 atoms, 2×2×2 k-mesh): 46 s on 16 vCPUs (Intel Xeon).", "Together these used 23 vCPU-minutes."]}}